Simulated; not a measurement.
{"material": "amorphous ZnSnO₃", "defect": "Sn vacancy", "method": "These results are calculated by density functional theory, in the hybrid HSE06 unless a key names another functional. The film is modelled by 6 periodic cells, with no surface, which were chosen from 8 for a low energy and a wide gap. First the learned potential PET-MAD-S 1.6 quenched them from the melt at about 60 K/ps, with springs to keep hot anions from pairing. r²SCAN then aged each by keeping whichever of over 100 local disturbances lowered it, and r²SCAN+rVV10 relaxed it to zero stress. Plain r²SCAN then relaxed its atoms once more. Each site is a random Sn atom of a cell. The film only relaxes about the defect, and isn't melted or annealed with it. The search can move the defect by a bond or more, and to another place at each charge. Our plane-wave PAW DFT code relaxed each charge at fixed volume and spin, first in r²SCAN (500 eV) from distorted starts and from the neighbouring charges' structures, and then in HSE06 (450 eV) from the best of those, at the k-point (¼, ¼, ¼), with Γ too for the band edges. Spin–orbit coupling and zero-point motion are left out. Charged cells have Kumagai and Oba's correction, and vertical levels that of Gake et al., both in our own code, with the film's dielectric constants from perturbation theory in r²SCAN, at Γ in one to three of its cells.", "known_error": "In our tests, mostly on vacancies, H and main-group guests in oxides and nitrides, a site's thermodynamic level in HSE06 moved by 0.05 eV in VASP at the same structures (root mean square), by 0.2 in a cell four times as large, and by 0.2 with 60% more starts, which moved a mean of six sites by 0.1. Most hardly moved, and a few by 1 eV or more. Those starts moved HSE06's vertical levels by 0.4 eV, and formation energies in both HSE06 and r²SCAN by 0.2, apart from two sites in Si₃N₄. Where we compared them, HSE06's gaps of such cells lay from about 1.5 eV under measured ones (SiO₂ and AlN) to about 1 over (Nb₂O₅), so whether a level near an edge is in a real film's gap isn't settled.", "check_against_measurements": "In HSE06, eleven vertical levels in amorphous oxides were 0.9 eV from measured absorption, photoemission and detrapping energies (root mean square), which misses our bar of 0.6, though an absorption also has the attraction that these leave out. The error in a change was 1.2 eV, against 2.1 for predicting none. HSE06's thermodynamic levels in two silicate glasses failed against redox potentials in melts: under 80% of pairs were in order, and changes were worse than predicting none. A melt compensates each charge and these cells don't, and the errors follow the defect's charge, by about 1 eV for each unit.", "definitions": "A level is the Fermi level at which two relaxed charges are equal in energy, whatever barrier lies between them. A vertical level keeps the atoms of its first charge, and has no attraction between electron and hole. Each method's edges are its own highest filled and lowest empty levels of the same cell with nothing added. They can be tail states, and they and the film's own traps can lie on the miscoordinated atoms that a fast quench leaves. U is the level at which a charge gains an electron less that at which it loses one. It is given only at sites where every carrier is on or beside the defect, so its mean needn't be the difference of the mean levels. A carrier counts as spread if under about half of it lies in a sphere of 15 atoms' volume. So small a cell can't hold a shallow, hydrogen-like state. A state with no unpaired electron is spin-restricted. Each method has its own state of each charge, which is the lowest that it found, except that one with a spread carrier has to be 0.7 eV lower to count, and one with a carrier trapped elsewhere 0.5 eV. Charges that weren't tried can be lower, as the film itself can trap further carriers. A bond is any contact within 0.45 Å of the covalent radii's sum that no third atom bridges at over 80°. Formation energies have the Fermi level at the method's own valence edge, and exchange atoms with grey Sn. They leave out what the glass itself gained, where undoing the defect shows a gain. An atom's spin or share is that in its Voronoi cell.", "charges_tried": ["−2", "−3", "−4"], "site": "3 of 6", "place_angstrom": [6.33, 4.29, 6.68], "bonds_of_the_Sn_that_was_there_in_r2scan": "O at 2.00, O at 2.05, O at 2.06, O at 2.09, O at 2.12, O at 2.13 Å", "the_host_cells_atoms_by_number_of_bonds_in_r2scan": {"O": {"2": 1, "3": 41, "4": 21}, "Sn": {"5": 8, "6": 13}, "Zn": {"3": 1, "4": 14, "5": 4, "6": 2}}, "structure_before_relaxing_made_from_the_r2scan_host": {"lattice_angstrom": [[10.747, 0.144, -0.182], [0.147, 10.526, 0.049], [-0.184, 0.046, 11.18]], "positions_angstrom": {"O1": [6.82, 2.32, 3.03], "O2": [4.35, 3.52, 1.99], "O3": [1.56, 0.94, 6.04], "O4": [7.08, 4.97, 2.16], "O5": [7.14, 5.18, 10.19], "O6": [6.42, 7.55, 11.11], "O7": [0.71, 6.9, 3.34], "O8": [3.23, 8.12, 7.2], "O9": [0.74, 7.63, 8.94], "O10": [10.51, 2.65, 7.23], "O11": [6.97, 9.9, 4.93], "O12": [10.38, 9.88, 4.13], "O13": [8.14, 3.71, 7.45], "O14": [9.22, 7.09, 1.08], "O15": [3.57, 2.72, 4.44], "O16": [8.65, 7.45, 4.79], "O17": [3.98, 8.42, 2.37], "O18": [5.56, 3.56, 8.51], "O19": [9.0, 10.28, 1.5], "O20": [3.34, 8.8, 10.35], "O21": [5.9, 2.5, 5.88], "O22": [1.92, 6.29, 5.55], "O23": [2.6, 9.15, 4.46], "O24": [1.3, 2.21, 9.91], "O25": [6.49, 4.95, 4.73], "O26": [5.84, 9.94, 0.78], "O27": [9.66, 2.1, 3.39], "O28": [3.05, 2.8, 7.58], "O29": [10.32, 4.84, 9.75], "O30": [8.89, 2.28, 9.84], "O31": [3.14, 5.52, 3.11], "O32": [10.57, 8.87, 6.55], "O33": [1.15, 9.35, 1.92], "O34": [1.94, 5.27, 8.32], "O35": [4.54, 6.24, 0.67], "O36": [6.33, 1.92, 11.17], "O37": [4.6, 0.31, 3.54], "O38": [4.3, 4.94, 6.59], "O39": [1.01, 3.81, 4.9], "O40": [1.94, 10.29, 8.63], "O41": [1.55, 3.63, 1.38], "O42": [9.92, 10.72, 8.69], "O43": [3.38, 4.0, 10.57], "O44": [7.91, 9.71, 10.26], "O45": [10.13, 5.88, 6.5], "O46": [10.47, 9.08, 10.67], "O47": [4.6, 10.59, 6.8], "O48": [6.67, 6.29, 7.18], "O49": [10.79, 1.36, 0.62], "O50": [6.79, 7.93, 2.67], "O51": [8.1, 8.82, 7.16], "O52": [8.65, 0.95, 5.89], "O53": [4.24, 0.82, 9.42], "O54": [1.63, 6.42, 0.53], "O55": [9.17, 5.02, 3.72], "O56": [5.76, 8.98, 8.79], "O57": [9.34, 3.94, 0.85], "O58": [4.66, 6.38, 8.94], "O59": [1.47, 1.1, 3.34], "O60": [4.83, 7.46, 4.8], "O61": [6.83, 0.99, 8.24], "O62": [3.39, 1.13, 1.27], "O63": [8.62, 7.1, 9.06], "Sn64": [8.69, 1.75, 7.75], "Sn65": [4.8, 8.21, 0.55], "Sn66": [8.45, 3.46, 2.54], "Sn67": [10.47, 0.45, 2.45], "Sn68": [0.3, 7.62, 1.49], "Sn69": [7.52, 6.29, 3.62], "Sn70": [10.86, 5.73, 4.62], "Sn71": [1.47, 1.63, 7.98], "Sn72": [6.08, 0.25, 10.08], "Sn73": [10.66, 3.22, 10.93], "Sn74": [2.84, 7.24, 4.0], "Sn75": [9.73, 8.71, 8.5], "Sn76": [3.09, 5.03, 1.15], "Sn77": [2.69, 2.49, 2.64], "Sn78": [3.8, 9.54, 8.42], "Sn79": [9.28, 0.36, 10.7], "Sn80": [6.56, 6.97, 9.16], "Sn81": [8.96, 9.43, 5.39], "Sn82": [5.5, 9.03, 3.79], "Sn83": [3.76, 4.58, 8.67], "Zn84": [6.49, 9.94, 7.06], "Zn85": [1.63, 7.0, 7.34], "Zn86": [8.45, 6.78, 6.69], "Zn87": [1.22, 9.57, 5.7], "Zn88": [3.29, 12.52, 10.73], "Zn89": [3.48, 0.83, 5.2], "Zn90": [1.49, 9.11, 10.17], "Zn91": [2.88, 10.1, 2.59], "Zn92": [0.2, 2.08, 5.11], "Zn93": [7.9, 8.67, 1.0], "Zn94": [4.91, 1.86, 7.58], "Zn95": [9.08, 5.74, -0.34], "Zn96": [4.62, 6.89, 6.7], "Zn97": [2.78, 4.05, 5.71], "Zn98": [1.08, 5.97, 9.87], "Zn99": [5.31, 3.67, 3.74], "Zn100": [6.99, 3.27, 9.94], "Zn101": [7.03, 1.41, 4.76], "Zn102": [5.46, 1.4, 1.66], "Zn103": [10.04, 4.49, 7.8], "Zn104": [6.26, 5.5, 0.57]}}, "gap_in_hse06_ev": 2.51, "gap_in_r2scan_ev": 1.28, "levels": [{"charges": "−2/−3", "above_valence_edge_in_hse06_ev": 2.13, "below_conduction_edge_in_hse06_ev": 0.38, "above_valence_edge_in_r2scan_ev": 0.94}, {"charges": "−3/−4", "above_valence_edge_in_hse06_ev": 1.59, "below_conduction_edge_in_hse06_ev": 0.92, "above_valence_edge_in_r2scan_ev": 0.75}, {"charges": "−2/−4", "above_valence_edge_in_hse06_ev": 1.86, "below_conduction_edge_in_hse06_ev": 0.65, "above_valence_edge_in_r2scan_ev": 0.85}], "vertical_levels": [{"from_charge": "−3", "to_charge": "−4", "above_valence_edge_in_hse06_ev": 3.11, "below_conduction_edge_in_hse06_ev": -0.61, "notes_on_hse06": ["Here it lies within the conduction band."]}, {"from_charge": "−4", "to_charge": "−3", "above_valence_edge_in_hse06_ev": 0.57, "below_conduction_edge_in_hse06_ev": 1.93}], "u_by_charge_in_hse06_ev": {"−3": -0.54}, "states_in_hse06": [{"charge": "−2", "unpaired_electrons": 0, "carriers": "on or beside the defect", "lowest_of_the_charges_tried_at_fermi_levels": "below 1.86 eV", "formation_energy_in_r2scan_ev": 8.93, "correction_included_in_hse06_ev": 0.96, "new_bonds_between_anions": ["O21–O25 at 1.47 Å"], "other_minima": [{"uncorrected_energy_over_this_in_hse06_ev": 0.69, "unpaired_electrons": 2, "carriers": "some trapped elsewhere in the film"}, {"uncorrected_energy_over_this_in_hse06_ev": 2.28, "unpaired_electrons": 0}], "unpaired_electrons_tried_in_either_method": [0, 2], "starts": {"HSE06": 3, "r²SCAN": 22}, "largest_force_ev_per_angstrom": 0.015, "relaxed_positions_of_atoms_that_moved_over_0.15_angstrom": {"O1": [7.02, 2.18, 2.84], "O4": [7.1, 5.09, 2.31], "O7": [0.84, 6.82, 3.26], "O8": [3.5, 8.11, 7.21], "O9": [0.71, 7.52, 8.83], "O12": [10.37, 10.1, 4.16], "O13": [8.12, 3.55, 7.78], "O14": [9.29, 7.03, 1.26], "O15": [3.33, 2.83, 4.47], "O16": [9.13, 7.53, 4.44], "O21": [5.84, 2.46, 5.64], "O22": [1.74, 6.58, 5.6], "O25": [6.17, 3.81, 5.17], "O27": [9.77, 2.22, 3.36], "O30": [8.97, 2.17, 9.94], "O31": [3.26, 5.49, 3.21], "O32": [10.61, 8.84, 6.36], "O33": [1.19, 9.37, 2.08], "O35": [4.53, 6.27, 0.87], "O36": [6.26, 2.07, 11.05], "O38": [4.05, 5.1, 6.62], "O39": [0.78, 4.08, 5.25], "O40": [2.0, 10.28, 8.44], "O45": [9.93, 6.08, 6.75], "O46": [10.61, 8.95, 10.81], "O50": [6.91, 8.11, 2.62], "O51": [8.08, 8.77, 7.0], "O58": [4.66, 6.37, 9.27], "O63": [8.59, 7.12, 9.31], "Sn64": [8.77, 1.61, 7.8], "Sn69": [8.21, 6.64, 2.93], "Sn70": [10.69, 6.04, 4.84], "Sn75": [9.66, 7.83, 7.81], "Sn79": [9.43, 0.18, 10.6], "Zn85": [2.04, 6.94, 7.47], "Zn86": [6.58, 4.49, 6.99], "Zn90": [1.32, 9.1, 9.81], "Zn92": [0.24, 2.24, 5.09], "Zn93": [7.66, 9.0, 0.95], "Zn96": [4.86, 6.88, 6.57], "Zn97": [2.57, 4.08, 5.95], "Zn99": [4.72, 4.25, 3.94], "Zn100": [7.1, 3.3, 9.73], "Zn101": [7.03, 1.34, 4.59], "Zn102": [5.52, 1.8, 1.58], "Zn103": [9.87, 4.47, 7.8]}}, {"charge": "−3", "unpaired_electrons": 1, "carriers": "on or beside the defect", "formation_energy_in_r2scan_ev": 9.86, "correction_included_in_hse06_ev": 1.72, "Sn_atoms_that_moved_over_1.2_angstrom_and_may_have_moved_the_defect": 1, "atoms_with_most_spin": [{"atom": "O21", "spin": 0.9, "from_where_the_vacancy_was_made_angstrom": 2.0, "bonds": "Zn at 1.97, Zn at 2.12, Zn at 2.13 Å"}], "other_minima": [{"uncorrected_energy_over_this_in_hse06_ev": -0.06, "unpaired_electrons": 1, "carriers": "some trapped elsewhere in the film"}, {"uncorrected_energy_over_this_in_hse06_ev": 0.37, "unpaired_electrons": 1}], "unpaired_electrons_tried_in_either_method": [1], "starts": {"HSE06": 3, "r²SCAN": 17}, "largest_force_ev_per_angstrom": 0.02, "relaxed_positions_of_atoms_that_moved_over_0.15_angstrom": {"O1": [7.01, 2.28, 2.92], "O2": [4.43, 3.66, 2.04], "O4": [7.23, 5.02, 2.15], "O8": [3.55, 8.04, 7.24], "O9": [0.65, 7.5, 8.74], "O11": [7.04, 9.92, 4.48], "O12": [10.33, 10.12, 4.16], "O13": [8.05, 3.52, 7.67], "O15": [3.56, 2.92, 4.48], "O16": [9.0, 7.45, 4.46], "O17": [3.9, 8.46, 2.24], "O19": [9.14, 10.18, 1.47], "O20": [3.2, 8.79, 10.25], "O22": [1.69, 6.67, 5.55], "O25": [6.32, 5.19, 4.76], "O26": [5.72, 9.84, 0.79], "O27": [9.79, 2.19, 3.34], "O32": [10.48, 8.87, 6.34], "O33": [1.2, 9.36, 2.11], "O35": [4.57, 6.25, 0.92], "O38": [4.12, 5.07, 6.61], "O39": [0.89, 4.11, 5.13], "O40": [2.02, 10.27, 8.34], "O44": [7.85, 9.75, 10.41], "O45": [9.94, 6.03, 6.68], "O46": [10.68, 9.03, 10.78], "O51": [7.96, 8.7, 6.89], "O52": [8.37, 0.85, 5.97], "O55": [9.13, 4.94, 3.89], "O58": [4.65, 6.35, 9.35], "O60": [4.75, 7.61, 4.63], "O62": [3.53, 1.27, 1.27], "O63": [8.58, 7.11, 9.24], "Sn64": [8.74, 1.61, 7.8], "Sn65": [4.72, 8.14, 0.37], "Sn70": [10.68, 6.03, 4.73], "Sn74": [2.76, 7.37, 3.98], "Sn75": [9.58, 7.76, 7.71], "Sn79": [9.4, 0.17, 10.61], "Sn81": [8.85, 9.41, 5.22], "Sn82": [5.51, 9.07, 3.5], "Zn84": [6.59, 9.94, 7.27], "Zn85": [2.03, 6.92, 7.41], "Zn86": [6.45, 4.41, 6.75], "Zn87": [1.1, 9.69, 5.63], "Zn89": [3.41, 0.51, 5.21], "Zn90": [1.27, 9.11, 9.68], "Zn91": [2.95, 10.2, 2.44], "Zn92": [0.33, 2.28, 4.97], "Zn96": [4.92, 6.86, 6.43], "Zn97": [2.66, 4.03, 5.9], "Zn99": [4.78, 4.49, 3.87], "Zn100": [7.06, 3.26, 9.69], "Zn101": [6.96, 1.39, 4.62], "Zn102": [5.55, 1.98, 1.61], "Zn103": [9.78, 4.45, 7.77]}}, {"charge": "−4", "unpaired_electrons": 0, "lowest_of_the_charges_tried_at_fermi_levels": "above 1.86 eV", "formation_energy_in_r2scan_ev": 10.62, "correction_included_in_hse06_ev": 2.7, "Sn_atoms_that_moved_over_1.2_angstrom_and_may_have_moved_the_defect": 1, "unpaired_electrons_tried_in_either_method": [0], "starts": {"HSE06": 2, "r²SCAN": 11}, "largest_force_ev_per_angstrom": 0.012, "relaxed_positions_of_atoms_that_moved_over_0.15_angstrom": {"O2": [4.43, 3.58, 2.15], "O4": [7.24, 5.04, 2.13], "O8": [3.58, 8.03, 7.24], "O9": [0.69, 7.5, 8.75], "O11": [7.02, 9.93, 4.59], "O12": [10.33, 10.07, 4.13], "O13": [8.1, 3.53, 7.74], "O15": [3.42, 2.75, 4.51], "O16": [8.96, 7.44, 4.5], "O20": [3.22, 8.77, 10.24], "O21": [5.92, 2.66, 5.75], "O22": [1.7, 6.62, 5.57], "O25": [6.35, 5.2, 4.78], "O30": [8.98, 2.16, 9.93], "O32": [10.52, 8.85, 6.33], "O33": [1.18, 9.36, 2.08], "O35": [4.57, 6.26, 0.93], "O38": [4.05, 5.08, 6.65], "O39": [0.85, 4.09, 5.13], "O40": [2.03, 10.27, 8.37], "O45": [9.95, 6.03, 6.7], "O46": [10.67, 9.01, 10.77], "O51": [8.0, 8.71, 6.92], "O52": [8.5, 0.85, 5.96], "O55": [9.12, 4.95, 3.88], "O58": [4.66, 6.31, 9.35], "O60": [4.75, 7.58, 4.64], "O63": [8.59, 7.1, 9.24], "Sn64": [8.78, 1.61, 7.81], "Sn65": [4.74, 8.16, 0.39], "Sn70": [10.66, 6.03, 4.74], "Sn75": [9.62, 7.77, 7.73], "Sn79": [9.41, 0.16, 10.6], "Sn81": [8.87, 9.4, 5.24], "Sn82": [5.49, 9.07, 3.56], "Zn84": [6.59, 9.94, 7.24], "Zn85": [2.09, 6.87, 7.43], "Zn86": [6.55, 4.35, 6.73], "Zn87": [1.13, 9.66, 5.59], "Zn90": [1.3, 9.09, 9.71], "Zn92": [0.31, 2.26, 4.97], "Zn94": [5.0, 1.99, 7.4], "Zn96": [4.94, 6.8, 6.41], "Zn97": [2.66, 4.08, 5.83], "Zn99": [5.25, 3.71, 4.11], "Zn100": [7.07, 3.26, 9.7], "Zn102": [5.51, 1.87, 1.61], "Zn103": [9.83, 4.46, 7.81]}}]}